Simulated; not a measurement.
{"material": "Zr₂Ga on AlN(0001)", "family": "contacts to nitride semiconductors", "design": {"semiconductor": "AlN", "face": "(0001)", "contact": "Zr2Ga"}, "name": "Zr₂Ga on AlN(0001)", "semiconductor": "AlN", "semiconductor_face": "(0001)", "contact": "Zr2Ga", "contact_structure": "relaxed from COD 1524521", "contact_space_group": "I4/mcm", "spin": "none, so any magnetic order is left out", "terminating_element": null, "segregated_element": null, "method": "Periodic cells of alternating semiconductor and contact, each with two interfaces and its own orientation of the contact, which takes the strain. The learned potential PET-MAD chose each cell's endings and arrangement. Our DFT code then relaxed all but the semiconductor's middle in r²SCAN (PAW, 480 eV). A barrier joins r²SCAN's Fermi level to the bulk's HSE06 band edges through the electrostatic potential in that middle, with spin–orbit coupling in the valence edge. It is the named face's, and the interface energy is the mean of that face's and the opposite one's. The interface energy is against the bulk semiconductor and the strained contact, whose strain energy is the learned potential's, at the chemical potentials given, which are in the middle of any range that is left free, and against the pure element for any added atoms. That with no reservoir has each cell at the potentials that favour it least, of those that the two crystals allow. A relaxation has settled once its forces are under 0.12 eV/Å and the next step promises under 0.03 eV, or once they are under 0.35 eV/Å and two steps have gained under 0.03 eV.", "check_against_measurements": {"summary": "This method failed its comparison with measurements on such contacts. Against published electron barriers of 13 contacts on GaN and AlN, it was 1.16 eV off (root mean square), though studies of n-type and p-type layers differ by more than that among themselves. Within one study, the difference between two contacts was 1.00 eV off, which is worse than the 0.42 eV of predicting none. AlGaN₂, BN, most compounds and interface energies are unchecked. That comparison came before the search was made to favour stoichiometric faces, and a rerun of most of its cases was still worse than predicting none. The calculated gaps of GaN and AlN are 3.15 and 5.61 eV, against a measured 3.43 (Liu et al., MRS Proceedings) and 6.02 (Physical Review B 82, 075208, 2010). So these values are this method's, and aren't known to be a real contact's.", "properties": {}}, "notes": ["on this polar face the barrier is rough, as the potential's slope in the semiconductor's middle is followed in a straight line to the face", "every interface is clean and at 0 K; the search lets the outer 3 to 4 Å of each crystal mix, which for a reactive metal can take up most or all of the contact, as that may be only 11 Å thick", "the search is short and can miss the lowest arrangement, and the barriers have no image lowering or band bending", "the k-mesh is shifted to leave out the zone's centre, so states at a band's very edge aren't sampled; a negative barrier means that the Fermi level lies in the band, and its size is rough", "VASP supplied the band edges' small steps from the k-mesh to the true extrema, and the spin–orbit shift", "in choosing the cells, any more or less N than a stoichiometric face has was priced at whichever end of the semiconductor's range of chemical potentials favours it least", "the search could add or remove outer atoms, so the element that meets the contact needn't be the one that usually ends this face"], "electron_barrier_eV": 2.48, "hole_barrier_eV": 3.12, "hse06_band_gap_eV": 5.61, "interface_energy_J_per_m2": 1.53, "interface_energy_with_no_reservoir_J_per_m2": 1.84, "values_are": "means over the cells", "cells_without_a_result": 0, "barrier_standard_error_eV": 0.16, "barrier_standard_error_is": "from the 0.27 eV by which such a contact's cells usually scatter", "chemical_potentials_against_the_elements_eV": {"Al": -1.63, "N": -1.63, "Zr": -0.4, "Ga": -0.81}, "cells": [{"contact_face": "(110)", "contact_strains_percent": [-1.0, -1.7], "area_angstrom2": 25.1, "formula": "Al26Ga6N27Zr12", "electron_barrier_eV": 2.74, "hole_barrier_eV": 2.87, "interface_energy_J_per_m2": 1.24, "rough_electron_barrier_at_the_opposite_face_eV": 1.96, "k_mesh": [6, 6, 1], "largest_force_eV_per_angstrom": 0.103, "relaxation_settled": true, "thickest_mixed_layer_angstrom": 0.0, "contact_atoms": 18, "contact_atoms_over_3.6_angstrom_from_the_semiconductors": 11, "structure_from_the_learned_potential": {"lattice_angstrom": [[0.0, 5.38, 0.0], [-4.659, -2.69, 0.0], [2.155, -0.554, 36.517]], "species": ["Ga", "Ga", "Zr", "Zr", "Zr", "N", "N", "N", "Al", "Al", "Al", "N", "N", "N", "Al", "Al", "Al", "N", "N", "N", "Al", "Al", "Al", "N", "N", "N", "Al", "Al", "Al", "N", "N", "N", "Al", "Al", "Al", "N", "N", "N", "Al", "Al", "Al", "N", "N", "N", "Al", "Al", "Al", "N", "N", "N", "Al", "Al", "Al", "N", "N", "N", "Al", "Al", "Zr", "Ga", "Ga", "Zr", "Zr", "Zr", "Zr", "Ga", "Ga", "Zr", "Zr", "Zr", "Zr"], "cartesian_positions_angstrom": [[-2.351, -0.455, -14.317], [-0.017, 0.878, -14.317], [-0.026, 3.573, -13.269], [-1.572, 0.915, -12.032], [-3.095, 3.553, -12.034], [-4.659, -2.633, -10.342], [-3.054, -0.031, -10.341], [-1.602, 2.66, -10.327], [-1.504, 4.456, -9.658], [-4.655, -0.844, -9.66], [-3.155, 1.763, -9.65], [-1.543, 4.477, -7.792], [-4.658, -0.886, -7.793], [-3.117, 1.786, -7.789], [-1.557, 2.686, -7.163], [-4.66, -2.685, -7.16], [-3.102, -0.004, -7.16], [-3.104, -0.002, -5.286], [-0.0, 0.002, -5.286], [-1.555, 2.688, -5.288], [-0.0, 1.794, -4.666], [-1.552, 4.482, -4.666], [-3.107, 1.792, -4.666], [0.0, 1.793, -2.781], [-1.553, 4.483, -2.781], [-3.106, 1.793, -2.781], [-3.106, 0.0, -2.193], [0.0, 0.0, -2.193], [-1.553, 2.69, -2.193], [-3.106, 0.0, -0.294], [0.0, 0.0, -0.294], [-1.553, 2.69, -0.294], [0.0, 1.793, 0.294], [-1.553, 4.483, 0.294], [-3.106, 1.793, 0.294], [0.0, 1.793, 2.193], [-1.553, 4.483, 2.193], [-3.106, 1.793, 2.193], [-3.106, 0.0, 2.781], [0.0, 0.0, 2.781], [-1.553, 2.69, 2.781], [-3.105, 0.001, 4.686], [0.0, -0.002, 4.69], [-1.554, 2.691, 4.69], [0.002, 1.794, 5.258], [-1.555, 4.484, 5.266], [-3.106, 1.792, 5.266], [-4.654, -0.893, 7.166], [-1.556, -0.894, 7.182], [-3.106, 1.79, 7.182], [-0.0, 0.011, 7.736], [-1.544, 2.686, 7.736], [-3.113, -0.004, 7.755], [-0.003, 5.363, 9.646], [-1.569, 2.698, 9.647], [-3.091, 0.01, 9.692], [-3.118, 1.794, 10.284], [-1.561, 4.474, 10.287], [-0.031, 1.778, 10.756], [-0.186, 4.301, 12.595], [-2.58, 3.073, 12.595], [-2.428, 0.395, 13.305], [-0.934, 2.917, 14.948], [-4.151, -2.275, 14.951], [-2.522, 0.332, 16.384], [-2.526, 3.02, 17.36], [-0.197, 4.36, 17.363], [-0.195, 1.673, 18.316], [-3.246, 1.583, 19.797], [-1.802, -0.923, 19.798], [-0.194, 1.677, 21.331]]}, "structure_relaxed_in_r2scan": {"lattice_angstrom": [[0.0, 5.38, 0.0], [-4.659, -2.69, 0.0], [2.175, -0.558, 36.356]], "species": ["Ga", "Ga", "Zr", "Zr", "Zr", "N", "N", "N", "Al", "Al", "Al", "N", "N", "N", "Al", "Al", "Al", "N", "N", "N", "Al", "Al", "Al", "N", "N", "N", "Al", "Al", "Al", "N", "N", "N", "Al", "Al", "Al", "N", "N", "N", "Al", "Al", "Al", "N", "N", "N", "Al", "Al", "Al", "N", "N", "N", "Al", "Al", "Al", "N", "N", "N", "Al", "Al", "Zr", "Ga", "Ga", "Zr", "Zr", "Zr", "Zr", "Ga", "Ga", "Zr", "Zr", "Zr", "Zr"], "cartesian_positions_angstrom": [[-2.345, -0.445, -14.314], [-0.008, 0.886, -14.319], [-0.016, 3.581, -13.284], [-1.623, 0.936, -12.031], [-3.102, 3.506, -12.033], [-4.662, -2.628, -10.273], [-3.053, -0.035, -10.274], [-1.607, 2.658, -10.289], [-1.508, 4.458, -9.658], [-4.658, -0.847, -9.659], [-3.163, 1.76, -9.649], [-1.542, 4.475, -7.762], [-4.66, -0.884, -7.762], [-3.115, 1.788, -7.758], [-1.557, 2.687, -7.169], [-4.66, -2.683, -7.171], [-3.1, -0.005, -7.171], [-3.103, -0.002, -5.273], [0.0, 0.003, -5.273], [-1.555, 2.688, -5.272], [0.0, 1.794, -4.678], [-1.552, 4.482, -4.679], [-3.107, 1.792, -4.679], [0.0, 1.793, -2.781], [-1.553, 4.483, -2.781], [-3.106, 1.793, -2.781], [-3.106, 0.0, -2.193], [0.0, 0.0, -2.193], [-1.553, 2.69, -2.193], [-3.106, 0.0, -0.294], [0.0, 0.0, -0.294], [-1.553, 2.69, -0.294], [0.0, 1.793, 0.294], [-1.553, 4.483, 0.294], [-3.106, 1.793, 0.294], [0.0, 1.793, 2.193], [-1.553, 4.483, 2.193], [-3.106, 1.793, 2.193], [-3.106, 0.0, 2.781], [0.0, 0.0, 2.781], [-1.553, 2.69, 2.781], [-3.105, 0.0, 4.676], [-0.002, -0.001, 4.679], [-1.556, 2.689, 4.679], [0.0, 1.794, 5.267], [-1.556, 4.482, 5.276], [-3.108, 1.791, 5.276], [-4.661, -0.897, 7.159], [-1.559, -0.895, 7.177], [-3.107, 1.788, 7.177], [-0.002, 0.008, 7.758], [-1.547, 2.684, 7.76], [-3.12, -0.007, 7.774], [-0.01, 5.352, 9.647], [-1.583, 2.695, 9.65], [-3.095, 0.005, 9.677], [-3.125, 1.777, 10.299], [-1.573, 4.476, 10.301], [-0.047, 1.765, 10.779], [-0.129, 4.304, 12.564], [-2.55, 3.114, 12.571], [-2.406, 0.406, 13.281], [-0.878, 2.948, 14.914], [-4.102, -2.264, 14.92], [-2.477, 0.353, 16.314], [-2.492, 3.035, 17.277], [-0.162, 4.375, 17.286], [-0.159, 1.692, 18.203], [-3.217, 1.584, 19.659], [-1.771, -0.903, 19.662], [-0.138, 1.694, 21.187]]}}, {"contact_face": "(112)", "contact_strains_percent": [-1.6, -1.7], "area_angstrom2": 50.1, "formula": "Al54Ga13N54Zr23", "electron_barrier_eV": 2.29, "hole_barrier_eV": 3.32, "interface_energy_J_per_m2": 1.66, "rough_electron_barrier_at_the_opposite_face_eV": 1.95, "k_mesh": [6, 4, 1], "largest_force_eV_per_angstrom": 0.034, "relaxation_settled": true, "thickest_mixed_layer_angstrom": 0.0, "contact_atoms": 36, "contact_atoms_over_3.6_angstrom_from_the_semiconductors": 25, "structure_from_the_learned_potential": {"lattice_angstrom": [[0.0, 5.38, 0.0], [-9.318, 0.0, 0.0], [1.385, 1.198, 37.008]], "species": ["Zr", "Ga", "Zr", "Zr", "Ga", "Zr", "Ga", "Ga", "Zr", "Zr", "Zr", "Zr", "N", "N", "N", "N", "N", "N", "Al", "Al", "Al", "Al", "Al", "Al", "N", "N", "N", "N", "N", "N", "Al", "Al", "Al", "Al", "Al", "Al", "N", "N", "N", "N", "N", "N", "Al", "Al", "Al", "Al", "Al", "Al", "N", "N", "N", "N", "N", "N", "Al", "Al", "Al", "Al", "Al", "Al", "N", "N", "N", "N", "N", "N", "Al", "Al", "Al", "Al", "Al", "Al", "N", "N", "N", "N", "N", "N", "Al", "Al", "Al", "Al", "Al", "Al", "N", "N", "N", "N", "N", "N", "Al", "Al", "Al", "Al", "Al", "Al", "N", "N", "N", "N", "N", "N", "Al", "Al", "Al", "Al", "Al", "Al", "N", "N", "N", "N", "N", "N", "Al", "Al", "Al", "Al", "Al", "Al", "Ga", "Ga", "Ga", "Zr", "Zr", "Zr", "Zr", "Ga", "Ga", "Zr", "Zr", "Zr", "Zr", "Zr", "Ga", "Ga", "Zr", "Zr", "Zr", "Zr", "Ga", "Ga", "Zr", "Zr"], "cartesian_positions_angstrom": [[-2.974, 0.46, -15.654], [-0.686, 4.295, -14.951], [-9.031, 1.72, -14.904], [-6.031, 1.648, -14.727], [-5.211, 4.325, -14.705], [-2.954, 2.944, -14.043], [-7.685, 4.462, -14.011], [-1.537, 0.576, -13.088], [-4.319, 0.598, -12.226], [-6.043, 3.442, -12.054], [-0.25, 3.526, -12.065], [-7.808, 0.85, -11.969], [-6.224, 5.31, -10.374], [-7.759, 2.622, -10.365], [-4.714, 2.67, -10.331], [-9.256, 5.338, -10.305], [-1.483, 2.792, -10.299], [-3.188, 0.097, -10.291], [-3.07, 1.886, -9.726], [-1.612, 4.581, -9.696], [-4.629, 4.466, -9.634], [-0.043, 1.761, -9.637], [-7.766, 4.399, -9.617], [-6.178, 1.718, -9.622], [-3.1, 1.827, -7.821], [-1.562, 4.516, -7.806], [-4.666, 4.477, -7.778], [-9.314, 1.786, -7.782], [-6.214, 1.764, -7.776], [-7.756, 4.453, -7.769], [-1.557, 2.715, -7.183], [-3.108, 0.03, -7.182], [-4.65, 2.684, -7.163], [-0.006, 5.372, -7.163], [-7.764, 2.666, -7.142], [-6.211, 5.357, -7.138], [-6.213, 5.374, -5.272], [-7.764, 2.683, -5.275], [-3.108, 5.386, -5.295], [-4.66, 2.687, -5.286], [0.001, -0.003, -5.286], [-1.552, 2.695, -5.296], [-7.768, 4.479, -4.663], [-0.005, 1.792, -4.669], [-4.654, 4.482, -4.668], [-6.209, 1.79, -4.662], [-1.557, 4.485, -4.673], [-3.103, 1.796, -4.671], [-7.765, 4.483, -2.781], [0.0, 1.793, -2.781], [-4.659, 4.483, -2.781], [-6.212, 1.793, -2.781], [-1.553, 4.483, -2.781], [-3.106, 1.793, -2.781], [-6.212, 5.38, -2.193], [-7.765, 2.69, -2.193], [-3.106, 5.38, -2.193], [-4.659, 2.69, -2.193], [0.0, 0.0, -2.193], [-1.553, 2.69, -2.193], [-6.212, 5.38, -0.294], [-7.765, 2.69, -0.294], [-3.106, 5.38, -0.294], [-4.659, 2.69, -0.294], [0.0, 0.0, -0.294], [-1.553, 2.69, -0.294], [-7.765, 4.483, 0.294], [0.0, 1.793, 0.294], [-4.659, 4.483, 0.294], [-6.212, 1.793, 0.294], [-1.553, 4.483, 0.294], [-3.106, 1.793, 0.294], [-7.765, 4.483, 2.193], [0.0, 1.793, 2.193], [-4.659, 4.483, 2.193], [-6.212, 1.793, 2.193], [-1.553, 4.483, 2.193], [-3.106, 1.793, 2.193], [-6.212, 5.38, 2.781], [-7.765, 2.69, 2.781], [-3.106, 5.38, 2.781], [-4.659, 2.69, 2.781], [0.0, 0.0, 2.781], [-1.553, 2.69, 2.781], [-6.212, 5.384, 4.705], [-7.758, 2.689, 4.69], [-3.115, 5.381, 4.69], [-4.665, 2.69, 4.691], [0.009, 0.002, 4.69], [-1.554, 2.684, 4.689], [-7.761, 4.476, 5.267], [0.009, 1.797, 5.255], [-4.663, 4.476, 5.268], [-6.212, 1.798, 5.279], [-1.553, 4.486, 5.231], [-3.115, 1.797, 5.256], [-1.553, 4.494, 7.124], [-9.304, 1.802, 7.174], [-3.119, 1.802, 7.176], [-4.662, 4.466, 7.195], [-7.76, 4.467, 7.194], [-6.212, 1.803, 7.222], [-3.098, -0.001, 7.695], [-0.007, -0.001, 7.693], [-1.552, 2.711, 7.685], [-6.211, 5.379, 7.741], [-4.656, 2.684, 7.788], [-7.768, 2.684, 7.787], [-0.018, -0.001, 9.591], [-3.087, -0.002, 9.594], [-1.553, 2.739, 9.579], [-6.212, 5.375, 9.649], [-7.787, 2.672, 9.807], [-4.638, 2.673, 9.81], [-7.774, 4.526, 10.221], [-4.651, 4.528, 10.224], [-3.016, 1.764, 10.215], [-0.091, 1.763, 10.215], [-1.552, 4.502, 10.242], [-6.214, 1.729, 10.378], [-1.58, 1.306, 12.618], [-8.719, 5.304, 12.547], [-3.739, 5.29, 12.569], [-4.591, 2.631, 12.638], [-7.845, 2.642, 12.638], [-1.562, 3.886, 13.6], [-6.231, 0.087, 13.815], [-3.962, 4.04, 15.006], [-8.49, 4.038, 15.002], [-0.075, 1.298, 15.064], [-3.053, 1.299, 15.082], [-6.225, 2.56, 15.58], [-1.569, 4.186, 16.675], [-4.794, 5.43, 17.383], [-3.919, 2.748, 17.374], [-8.52, 2.735, 17.352], [-7.64, 5.42, 17.362], [-1.571, 1.313, 18.133], [-6.218, 2.882, 19.01], [-0.129, 4.14, 19.724], [-8.553, 1.456, 19.776], [-3.901, 1.46, 19.814], [-3.01, 4.153, 19.8], [-6.219, 5.396, 20.284]]}, "structure_relaxed_in_r2scan": {"lattice_angstrom": [[0.0, 5.38, 0.0], [-9.318, 0.0, 0.0], [1.412, 1.052, 37.024]], "species": ["Zr", "Ga", "Zr", "Zr", "Ga", "Zr", "Ga", "Ga", "Zr", "Zr", "Zr", "Zr", "N", "N", "N", "N", "N", "N", "Al", "Al", "Al", "Al", "Al", "Al", "N", "N", "N", "N", "N", "N", "Al", "Al", "Al", "Al", "Al", "Al", "N", "N", "N", "N", "N", "N", "Al", "Al", "Al", "Al", "Al", "Al", "N", "N", "N", "N", "N", "N", "Al", "Al", "Al", "Al", "Al", "Al", "N", "N", "N", "N", "N", "N", "Al", "Al", "Al", "Al", "Al", "Al", "N", "N", "N", "N", "N", "N", "Al", "Al", "Al", "Al", "Al", "Al", "N", "N", "N", "N", "N", "N", "Al", "Al", "Al", "Al", "Al", "Al", "N", "N", "N", "N", "N", "N", "Al", "Al", "Al", "Al", "Al", "Al", "N", "N", "N", "N", "N", "N", "Al", "Al", "Al", "Al", "Al", "Al", "Ga", "Ga", "Ga", "Zr", "Zr", "Zr", "Zr", "Ga", "Ga", "Zr", "Zr", "Zr", "Zr", "Zr", "Ga", "Ga", "Zr", "Zr", "Zr", "Zr", "Ga", "Ga", "Zr", "Zr"], "cartesian_positions_angstrom": [[-3.009, 0.434, -15.639], [-0.734, 4.238, -14.921], [-9.061, 1.645, -14.862], [-6.062, 1.618, -14.698], [-5.19, 4.303, -14.686], [-2.973, 2.896, -13.958], [-7.688, 4.433, -14.004], [-1.589, 0.497, -13.104], [-4.3, 0.568, -12.221], [-6.026, 3.465, -12.025], [-0.268, 3.516, -12.038], [-7.802, 0.847, -11.973], [-6.23, 5.314, -10.33], [-7.754, 2.624, -10.335], [-4.712, 2.682, -10.264], [-9.254, 5.343, -10.269], [-1.478, 2.784, -10.24], [-3.181, 0.09, -10.224], [-3.072, 1.887, -9.724], [-1.608, 4.579, -9.691], [-4.633, 4.473, -9.632], [-0.031, 1.761, -9.634], [-7.764, 4.403, -9.626], [-6.179, 1.717, -9.632], [-3.099, 1.831, -7.784], [-1.558, 4.518, -7.772], [-4.668, 4.483, -7.746], [-9.309, 1.786, -7.752], [-6.217, 1.764, -7.752], [-7.757, 4.452, -7.747], [-1.554, 2.716, -7.194], [-3.108, 0.033, -7.194], [-4.653, 2.687, -7.176], [-0.002, 5.372, -7.17], [-7.761, 2.666, -7.149], [-6.214, 5.359, -7.147], [-6.214, 5.376, -5.259], [-7.763, 2.684, -5.261], [-3.108, 5.388, -5.281], [-4.661, 2.688, -5.274], [0.003, -0.002, -5.272], [-1.55, 2.697, -5.282], [-7.767, 4.48, -4.674], [-0.004, 1.793, -4.681], [-4.654, 4.483, -4.682], [-6.208, 1.791, -4.674], [-1.556, 4.487, -4.686], [-3.102, 1.798, -4.685], [-7.765, 4.483, -2.781], [0.0, 1.793, -2.781], [-4.659, 4.483, -2.781], [-6.212, 1.793, -2.781], [-1.553, 4.483, -2.781], [-3.106, 1.793, -2.781], [-6.212, 5.38, -2.193], [-7.765, 2.69, -2.193], [-3.106, 5.38, -2.193], [-4.659, 2.69, -2.193], [0.0, 0.0, -2.193], [-1.553, 2.69, -2.193], [-6.212, 5.38, -0.294], [-7.765, 2.69, -0.294], [-3.106, 5.38, -0.294], [-4.659, 2.69, -0.294], [0.0, 0.0, -0.294], [-1.553, 2.69, -0.294], [-7.765, 4.483, 0.294], [0.0, 1.793, 0.294], [-4.659, 4.483, 0.294], [-6.212, 1.793, 0.294], [-1.553, 4.483, 0.294], [-3.106, 1.793, 0.294], [-7.765, 4.483, 2.193], [0.0, 1.793, 2.193], [-4.659, 4.483, 2.193], [-6.212, 1.793, 2.193], [-1.553, 4.483, 2.193], [-3.106, 1.793, 2.193], [-6.212, 5.38, 2.781], [-7.765, 2.69, 2.781], [-3.106, 5.38, 2.781], [-4.659, 2.69, 2.781], [0.0, 0.0, 2.781], [-1.553, 2.69, 2.781], [-6.212, 5.387, 4.692], [-7.759, 2.692, 4.679], [-3.113, 5.383, 4.678], [-4.664, 2.693, 4.679], [0.007, 0.004, 4.678], [-1.554, 2.687, 4.675], [-7.761, 4.479, 5.278], [0.008, 1.8, 5.267], [-4.662, 4.48, 5.279], [-6.212, 1.802, 5.291], [-1.553, 4.487, 5.245], [-3.114, 1.799, 5.268], [-1.554, 4.492, 7.122], [-9.306, 1.806, 7.166], [-3.118, 1.806, 7.167], [-4.662, 4.474, 7.183], [-7.761, 4.474, 7.182], [-6.212, 1.809, 7.209], [-3.096, 0.002, 7.729], [-0.01, 0.001, 7.725], [-1.553, 2.71, 7.725], [-6.212, 5.384, 7.766], [-4.655, 2.692, 7.817], [-7.769, 2.692, 7.815], [-0.022, -0.004, 9.593], [-3.083, -0.003, 9.599], [-1.553, 2.72, 9.603], [-6.211, 5.383, 9.646], [-7.786, 2.69, 9.785], [-4.638, 2.69, 9.788], [-7.77, 4.54, 10.264], [-4.652, 4.539, 10.268], [-3.035, 1.762, 10.253], [-0.071, 1.76, 10.247], [-1.551, 4.486, 10.304], [-6.212, 1.744, 10.388], [-1.575, 1.386, 12.656], [-8.716, 5.347, 12.524], [-3.742, 5.344, 12.542], [-4.605, 2.647, 12.666], [-7.839, 2.646, 12.653], [-1.565, 3.963, 13.561], [-6.233, 0.11, 13.873], [-3.953, 4.048, 15.048], [-8.499, 4.03, 15.041], [-0.073, 1.313, 15.1], [-3.054, 1.328, 15.122], [-6.22, 2.531, 15.622], [-1.572, 4.15, 16.668], [-4.796, 5.379, 17.449], [-3.915, 2.701, 17.423], [-8.529, 2.691, 17.386], [-7.636, 5.375, 17.416], [-1.562, 1.23, 18.148], [-6.233, 2.772, 19.045], [-0.13, 4.002, 19.755], [-8.55, 1.33, 19.803], [-3.907, 1.372, 19.838], [-2.998, 4.048, 19.84], [-6.207, 5.234, 20.336]]}}, {"contact_face": "(101)", "contact_strains_percent": [2.7, -1.6], "area_angstrom2": 58.5, "formula": "Al63Ga15N64Zr30", "electron_barrier_eV": 2.43, "hole_barrier_eV": 3.18, "interface_energy_J_per_m2": 1.67, "rough_electron_barrier_at_the_opposite_face_eV": 1.45, "k_mesh": [6, 4, 1], "largest_force_eV_per_angstrom": 0.101, "relaxation_settled": true, "thickest_mixed_layer_angstrom": 0.0, "contact_atoms": 45, "contact_atoms_over_3.6_angstrom_from_the_semiconductors": 30, "structure_from_the_learned_potential": {"lattice_angstrom": [[0.0, 5.38, 0.0], [-10.871, -2.69, 0.0], [4.274, 1.138, 38.358]], "species": ["Ga", "Ga", "Zr", "Zr", "Zr", "Zr", "Zr", "Zr", "N", "N", "N", "N", "N", "N", "N", "Al", "Al", "Al", "Al", "Al", "Al", "Al", "N", "N", "N", "N", "N", "N", "N", "Al", "Al", "Al", "Al", "Al", "Al", "Al", "N", "N", "N", "N", "N", "N", "N", "Al", "Al", "Al", "Al", "Al", "Al", "Al", "N", "N", "N", "N", "N", "N", "N", "Al", "Al", "Al", "Al", "Al", "Al", "Al", "N", "N", "N", "N", "N", "N", "N", "Al", "Al", "Al", "Al", "Al", "Al", "Al", "N", "N", "N", "N", "N", "N", "N", "Al", "Al", "Al", "Al", "Al", "Al", "Al", "N", "N", "N", "N", "N", "N", "N", "Al", "Al", "Al", "Al", "Al", "Al", "Al", "N", "N", "N", "N", "N", "N", "N", "Al", "Al", "Al", "Al", "Al", "Al", "Al", "N", "N", "N", "N", "N", "N", "N", "Al", "Al", "Al", "Al", "Al", "Al", "Al", "Ga", "N", "Ga", "Zr", "Zr", "Ga", "Zr", "Zr", "Zr", "Zr", "Ga", "Ga", "Zr", "Zr", "Zr", "Zr", "Ga", "Ga", "Zr", "Zr", "Zr", "Zr", "Ga", "Ga", "Zr", "Zr", "Zr", "Zr", "Ga", "Ga", "Zr", "Zr", "Zr", "Zr", "Ga", "Ga", "Zr", "Zr"], "cartesian_positions_angstrom": [[-0.211, 1.363, -14.091], [-4.804, 0.511, -12.852], [-6.021, 3.273, -12.496], [-7.631, 0.761, -12.167], [0.002, 3.587, -12.148], [-3.102, 3.66, -12.108], [-9.257, -1.773, -12.015], [-1.651, 0.853, -11.926], [-4.659, 2.789, -10.38], [-7.75, 2.672, -10.401], [-9.316, -0.034, -10.356], [-1.57, 2.672, -10.35], [-10.856, 2.661, -10.344], [-6.275, 0.025, -10.284], [-3.048, -0.017, -10.263], [-6.171, 1.816, -9.707], [-4.696, -0.825, -9.692], [-3.185, 1.8, -9.661], [-9.277, 1.755, -9.659], [-0.004, 1.778, -9.64], [-7.724, -0.929, -9.634], [-1.543, 4.442, -9.59], [-6.206, 1.81, -7.821], [-4.662, -0.878, -7.803], [-3.117, 1.804, -7.803], [-9.308, 1.78, -7.805], [-0.004, 1.782, -7.793], [-7.777, -0.912, -7.781], [-1.537, 4.469, -7.754], [-6.212, 0.012, -7.179], [-4.667, 2.711, -7.169], [-3.114, 0.004, -7.167], [-7.755, 2.681, -7.159], [-9.318, -0.011, -7.154], [-10.858, 2.678, -7.148], [-1.561, 2.676, -7.146], [-9.321, -0.001, -5.286], [-6.215, 0.004, -5.297], [-7.765, 2.686, -5.287], [-3.106, 0.002, -5.29], [-4.66, 2.693, -5.292], [0.006, -0.002, -5.282], [-1.554, 2.683, -5.28], [0.0, 1.791, -4.66], [-7.763, -0.897, -4.669], [-9.315, 1.791, -4.66], [-4.661, -0.893, -4.67], [-6.21, 1.793, -4.667], [-1.554, 4.482, -4.667], [-3.111, 1.792, -4.664], [0.0, 1.793, -2.781], [-7.765, -0.897, -2.781], [-9.318, 1.793, -2.781], [-4.659, -0.897, -2.781], [-6.212, 1.793, -2.781], [-1.553, 4.483, -2.781], [-3.106, 1.793, -2.781], [-9.318, 0.0, -2.193], [-6.212, 0.0, -2.193], [-7.765, 2.69, -2.193], [-3.106, 0.0, -2.193], [-4.659, 2.69, -2.193], [0.0, 0.0, -2.193], [-1.553, 2.69, -2.193], [-9.318, 0.0, -0.294], [-6.212, 0.0, -0.294], [-7.765, 2.69, -0.294], [-3.106, 0.0, -0.294], [-4.659, 2.69, -0.294], [0.0, 0.0, -0.294], [-1.553, 2.69, -0.294], [0.0, 1.793, 0.294], [-7.765, -0.897, 0.294], [-9.318, 1.793, 0.294], [-4.659, -0.897, 0.294], [-6.212, 1.793, 0.294], [-1.553, 4.483, 0.294], [-3.106, 1.793, 0.294], [0.0, 1.793, 2.193], [-7.765, -0.897, 2.193], [-9.318, 1.793, 2.193], [-4.659, -0.897, 2.193], [-6.212, 1.793, 2.193], [-1.553, 4.483, 2.193], [-3.106, 1.793, 2.193], [-9.318, 0.0, 2.781], [-6.212, 0.0, 2.781], [-7.765, 2.69, 2.781], [-3.106, 0.0, 2.781], [-4.659, 2.69, 2.781], [0.0, 0.0, 2.781], [-1.553, 2.69, 2.781], [-9.304, -0.002, 4.69], [-6.216, 0.002, 4.696], [-7.756, 2.694, 4.69], [-3.117, 0.002, 4.688], [-4.668, 2.692, 4.707], [0.006, -0.002, 4.693], [-1.554, 2.687, 4.676], [0.006, 1.803, 5.24], [-7.756, -0.902, 5.285], [-9.298, 1.792, 5.254], [-4.671, -0.89, 5.275], [-6.222, 1.787, 5.286], [-1.562, 4.481, 5.231], [-3.106, 1.797, 5.253], [-1.569, 4.483, 7.13], [-10.862, -0.876, 7.146], [-3.094, 1.805, 7.168], [-9.289, 1.794, 7.164], [-4.672, -0.883, 7.206], [-6.235, 1.776, 7.222], [-7.752, -0.91, 7.22], [-10.869, 2.687, 7.626], [-4.668, 2.682, 7.719], [-3.1, 0.012, 7.713], [-1.538, 2.707, 7.71], [-9.306, 0.007, 7.732], [-6.224, -0.008, 7.824], [-7.771, 2.69, 7.819], [-0.019, 5.364, 9.486], [-4.666, 2.664, 9.606], [-3.082, 0.026, 9.644], [-1.503, 2.718, 9.668], [-9.332, 0.01, 9.648], [-7.802, 2.695, 9.819], [-6.226, -0.018, 9.837], [-10.845, -0.972, 10.107], [-3.076, 1.814, 10.198], [-4.595, -0.926, 10.221], [-1.527, 4.534, 10.221], [-9.436, 1.791, 10.255], [-6.187, 1.824, 10.352], [-7.875, -0.849, 10.424], [-3.59, 3.132, 12.316], [-8.037, -0.496, 12.354], [-10.825, -2.577, 12.483], [-0.944, 2.849, 12.646], [-6.092, -0.984, 12.848], [-5.44, 1.638, 13.062], [-8.289, 1.466, 13.146], [-2.892, 0.272, 13.178], [-9.033, -1.075, 14.519], [-3.555, 3.05, 14.973], [-1.05, 1.57, 15.058], [-6.5, 2.909, 15.107], [-0.113, 4.291, 15.271], [-5.56, 0.251, 15.58], [-8.397, 1.496, 16.656], [-2.872, 0.237, 16.807], [-1.94, 2.93, 17.213], [-7.522, -1.179, 17.125], [-10.389, -1.286, 17.495], [-4.958, 2.791, 17.626], [-0.122, 4.295, 18.898], [-5.567, 0.227, 18.874], [-3.028, 4.17, 19.308], [-8.53, 0.112, 19.203], [-2.138, 1.48, 19.725], [-7.628, 2.799, 19.682], [-10.375, -1.257, 21.046], [-4.925, 2.746, 21.004], [-4.031, 0.11, 21.408], [-9.478, 1.442, 21.361], [-1.519, 4.026, 21.788], [-6.932, -0.026, 21.546], [-2.149, 1.474, 23.142], [-7.62, 2.731, 23.232], [-5.0, 1.383, 23.777], [-10.572, -2.671, 23.594], [-4.114, 3.948, 23.732], [-9.574, 0.058, 23.78]]}, "structure_relaxed_in_r2scan": {"lattice_angstrom": [[0.0, 5.38, 0.0], [-10.871, -2.69, 0.0], [4.128, 1.247, 38.403]], "species": ["Ga", "Ga", "Zr", "Zr", "Zr", "Zr", "Zr", "Zr", "N", "N", "N", "N", "N", "N", "N", "Al", "Al", "Al", "Al", "Al", "Al", "Al", "N", "N", "N", "N", "N", "N", "N", "Al", "Al", "Al", "Al", "Al", "Al", "Al", "N", "N", "N", "N", "N", "N", "N", "Al", "Al", "Al", "Al", "Al", "Al", "Al", "N", "N", "N", "N", "N", "N", "N", "Al", "Al", "Al", "Al", "Al", "Al", "Al", "N", "N", "N", "N", "N", "N", "N", "Al", "Al", "Al", "Al", "Al", "Al", "Al", "N", "N", "N", "N", "N", "N", "N", "Al", "Al", "Al", "Al", "Al", "Al", "Al", "N", "N", "N", "N", "N", "N", "N", "Al", "Al", "Al", "Al", "Al", "Al", "Al", "N", "N", "N", "N", "N", "N", "N", "Al", "Al", "Al", "Al", "Al", "Al", "Al", "N", "N", "N", "N", "N", "N", "N", "Al", "Al", "Al", "Al", "Al", "Al", "Al", "Ga", "N", "Ga", "Zr", "Zr", "Ga", "Zr", "Zr", "Zr", "Zr", "Ga", "Ga", "Zr", "Zr", "Zr", "Zr", "Ga", "Ga", "Zr", "Zr", "Zr", "Zr", "Ga", "Ga", "Zr", "Zr", "Zr", "Zr", "Ga", "Ga", "Zr", "Zr", "Zr", "Zr", "Ga", "Ga", "Zr", "Zr"], "cartesian_positions_angstrom": [[-0.169, 1.363, -14.082], [-4.798, 0.532, -12.867], [-5.978, 3.172, -12.566], [-7.622, 0.729, -12.138], [-0.004, 3.573, -12.085], [-3.099, 3.706, -12.103], [-9.26, -1.787, -11.984], [-1.624, 0.86, -11.91], [-4.659, 2.787, -10.329], [-7.757, 2.674, -10.316], [-9.321, -0.04, -10.316], [-1.567, 2.668, -10.298], [-10.853, 2.659, -10.29], [-6.278, 0.042, -10.2], [-3.047, -0.012, -10.22], [-6.173, 1.831, -9.698], [-4.701, -0.821, -9.703], [-3.184, 1.805, -9.663], [-9.273, 1.748, -9.661], [-0.001, 1.772, -9.634], [-7.728, -0.927, -9.633], [-1.541, 4.444, -9.602], [-6.205, 1.82, -7.777], [-4.661, -0.875, -7.777], [-3.116, 1.806, -7.771], [-9.312, 1.776, -7.773], [-0.005, 1.78, -7.76], [-7.782, -0.909, -7.747], [-1.538, 4.469, -7.733], [-6.214, 0.017, -7.198], [-4.666, 2.717, -7.176], [-3.113, 0.005, -7.183], [-7.757, 2.683, -7.167], [-9.319, -0.01, -7.158], [-10.858, 2.676, -7.158], [-1.562, 2.677, -7.156], [-9.322, -0.001, -5.268], [-6.215, 0.005, -5.286], [-7.767, 2.686, -5.271], [-3.105, 0.003, -5.279], [-4.659, 2.696, -5.275], [0.005, -0.002, -5.269], [-1.554, 2.684, -5.267], [-0.001, 1.791, -4.672], [-7.762, -0.896, -4.681], [-9.315, 1.791, -4.672], [-4.662, -0.89, -4.684], [-6.21, 1.794, -4.681], [-1.555, 4.483, -4.68], [-3.111, 1.793, -4.677], [0.0, 1.793, -2.781], [-7.765, -0.897, -2.781], [-9.318, 1.793, -2.781], [-4.659, -0.897, -2.781], [-6.212, 1.793, -2.781], [-1.553, 4.483, -2.781], [-3.106, 1.793, -2.781], [-9.318, 0.0, -2.193], [-6.212, 0.0, -2.193], [-7.765, 2.69, -2.193], [-3.106, 0.0, -2.193], [-4.659, 2.69, -2.193], [0.0, 0.0, -2.193], [-1.553, 2.69, -2.193], [-9.318, 0.0, -0.294], [-6.212, 0.0, -0.294], [-7.765, 2.69, -0.294], [-3.106, 0.0, -0.294], [-4.659, 2.69, -0.294], [0.0, 0.0, -0.294], [-1.553, 2.69, -0.294], [0.0, 1.793, 0.294], [-7.765, -0.897, 0.294], [-9.318, 1.793, 0.294], [-4.659, -0.897, 0.294], [-6.212, 1.793, 0.294], [-1.553, 4.483, 0.294], [-3.106, 1.793, 0.294], [0.0, 1.793, 2.193], [-7.765, -0.897, 2.193], [-9.318, 1.793, 2.193], [-4.659, -0.897, 2.193], [-6.212, 1.793, 2.193], [-1.553, 4.483, 2.193], [-3.106, 1.793, 2.193], [-9.318, 0.0, 2.781], [-6.212, 0.0, 2.781], [-7.765, 2.69, 2.781], [-3.106, 0.0, 2.781], [-4.659, 2.69, 2.781], [0.0, 0.0, 2.781], [-1.553, 2.69, 2.781], [-9.303, -0.005, 4.678], [-6.215, -0.001, 4.683], [-7.757, 2.689, 4.679], [-3.113, -0.003, 4.673], [-4.666, 2.687, 4.691], [0.009, -0.006, 4.676], [-1.551, 2.684, 4.664], [0.01, 1.795, 5.253], [-7.755, -0.907, 5.297], [-9.299, 1.788, 5.273], [-4.668, -0.894, 5.284], [-6.221, 1.783, 5.298], [-1.556, 4.478, 5.243], [-3.104, 1.792, 5.262], [-1.559, 4.477, 7.123], [-10.857, -0.893, 7.139], [-3.092, 1.797, 7.155], [-9.292, 1.783, 7.168], [-4.668, -0.892, 7.19], [-6.23, 1.772, 7.21], [-7.752, -0.917, 7.209], [-10.868, 2.678, 7.683], [-4.662, 2.677, 7.743], [-3.094, 0.001, 7.736], [-1.531, 2.698, 7.731], [-9.308, -0.008, 7.767], [-6.219, -0.015, 7.848], [-7.767, 2.681, 7.849], [-0.018, 5.356, 9.533], [-4.654, 2.663, 9.612], [-3.078, 0.015, 9.63], [-1.503, 2.704, 9.637], [-9.332, -0.013, 9.66], [-7.795, 2.688, 9.809], [-6.225, -0.02, 9.802], [-10.857, -0.98, 10.186], [-3.06, 1.803, 10.213], [-4.588, -0.923, 10.261], [-1.537, 4.512, 10.277], [-9.424, 1.773, 10.297], [-6.176, 1.813, 10.38], [-7.857, -0.859, 10.444], [-3.538, 3.12, 12.326], [-8.008, -0.479, 12.371], [-10.778, -2.562, 12.573], [-0.87, 2.863, 12.71], [-6.091, -1.018, 12.87], [-5.383, 1.608, 13.051], [-8.245, 1.473, 13.2], [-2.839, 0.221, 13.217], [-8.972, -1.066, 14.587], [-3.497, 3.069, 14.971], [-1.014, 1.551, 15.099], [-6.463, 2.872, 15.132], [-0.101, 4.265, 15.324], [-5.532, 0.215, 15.592], [-8.36, 1.502, 16.741], [-2.852, 0.247, 16.864], [-1.933, 2.936, 17.25], [-7.502, -1.187, 17.177], [-10.363, -1.282, 17.543], [-4.932, 2.776, 17.62], [-0.163, 4.318, 18.97], [-5.602, 0.259, 18.921], [-3.071, 4.177, 19.347], [-8.566, 0.138, 19.27], [-2.152, 1.489, 19.711], [-7.658, 2.829, 19.706], [-10.422, -1.194, 21.104], [-4.976, 2.82, 21.07], [-4.068, 0.175, 21.379], [-9.524, 1.499, 21.415], [-1.581, 4.102, 21.82], [-6.999, 0.062, 21.623], [-2.287, 1.551, 23.193], [-7.734, 2.836, 23.27], [-5.123, 1.529, 23.836], [-10.693, -2.559, 23.654], [-4.218, 4.103, 23.748], [-9.673, 0.169, 23.866]]}}], "notes_on_the_results": {"notes": ["the search could add or remove atoms at the chemical potentials given, as if from a reservoir, and the interface energy includes what that gained; had the two crystals been their only source, with pure elements left over, the same cells would give 1.84 J/m², or less if those elements reacted in turn"]}, "run_times": ["structure search with the learned potential PET-MAD, 3 runs (71 to 172 atoms): 392 to 1,006 s each on 16 vCPUs (AMD EPYC).", "r²SCAN relaxation in our DFT code, 3 runs (71 to 172 atoms): 180 to 374 s each on 16 vCPUs (Intel Xeon).", "r²SCAN single point in our DFT code (71 atoms): 250 s on 16 vCPUs (Intel Xeon).", "r²SCAN single point in our DFT code, 2 runs (144 to 172 atoms): 329 to 464 s each on 16 vCPUs (Intel Xeon)."]}